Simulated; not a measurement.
{"formula": "BAs", "space_group": "F-43m", "property": "relaxed structure and ground state", "method": {"name": "LAK", "program": "VASP 6.6.1", "in_general": "The crystal is relaxed with density functional theory in VASP, a plane-wave PAW code, using LAK, a meta-GGA functional, with spin. DFT starts from a learned potential's guess (PET-MAD or PET-OMat) where that lies near the starting structure, and from the starting structure too where the guess goes far. A few collinear magnetic orders are tried wherever a moment survives, and the relaxation keeps the starting symmetry unless such an order lowers it. All this is at 0 K, for perfectly ordered crystals, without zero-point energy, spin–orbit coupling, a Hubbard U or long-range dispersion forces. VASP gives the energies, forces and stresses, and our own optimiser moves the atoms and the cell, with the stress corrected for the finite cutoff."}, "structure": {"cell": {"a": 4.826}, "sites": [["B", "4a", 0, 0, 0], ["As", "4c", 0.25, 0.25, 0.25]], "relaxed_in": "LAK", "starting_structure": "a measured one from the Crystallography Open Database", "before_relaxation": {"space_group": "F-43m", "cell": {"a": 4.777}, "sites": [["B", "4a", 0, 0, 0], ["As", "4c", 0.25, 0.25, 0.25]]}}, "values": {"volume_Å3_per_atom": 14.05, "density_g_per_cm3": 5.07, "formation_energy_eV_per_atom": -0.086, "band_gap_eV": 1.73, "least_direct_gap_eV": 3.6, "magnetic_order": "none"}, "measured": ["Measured at an unlisted temperature: a = 4.777 Å (Wyckoff, Crystal Structures, volume 1, 1963; COD 9008833). The relaxed volume is 3.1% larger."], "notes_on_the_results": {"notes": ["Relaxed BAs: space group F-43m, 2 atoms in the primitive cell, 14.05 Å³ per atom, 5.07 g/cm³", "Neighbours: B has 4 As at 2.09 Å. As has 4 B at 2.09 Å.", "Formation energy: −0.086 eV per atom, from α-rhombohedral B (space group R-3m) and grey As (space group R-3m).", "Magnetism: no moments survive from a start with parallel spins.", "Band gap (LAK): 1.73 eV, indirect, from Γ to a point near k = (0.78, 0, 0). The least direct gap is 3.60 eV, at Γ. Here k is in the reciprocal axes of the conventional cell."]}, "run_times": {"this_calculation": ["VASP, LAK single point, 2 runs (2 atoms): 12 s (6×6×6 k-mesh, spin-polarised, light settings) and 14 s (9×9×9 k-mesh) on 4 vCPUs (AMD EPYC).", "The learned potential PET-OMat, finite-difference Hessian to precondition DFT's relaxation (2 atoms): 7 s on 4 vCPUs (AMD EPYC).", "VASP, LAK relaxation (2 atoms, 6×6×6 k-mesh, 3 steps): 29 s on 4 vCPUs (AMD EPYC).", "VASP, LAK single point with band energies (2 atoms, 7×7×7 k-mesh, bands at 81 k-points): 38 s on 4 vCPUs (AMD EPYC).", "Together these used 6.7 vCPU-minutes."]}}